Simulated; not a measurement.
{"title": "A matched pair for the selective deposition of Ru: Ru(C₆H₆)(chd), with no inhibitor, on H-terminated Si and on SiO₂", "precursor": "Ru(C₆H₆)(chd) [(benzene)(1,3-cyclohexadiene)ruthenium]", "co-reactant": "H₂ [hydrogen]", "series": ["Selective deposition: Ru(C₆H₆)(chd) [(benzene)(1,3-cyclohexadiene)ruthenium], with no inhibitor, on two surfaces. The first is each member in turn, and the second is amorphous SiO₂ with 4.1 OH per nm²", "Selective deposition: each precursor, with no inhibitor, on two surfaces. The first is Si(100)-(2×1), with one H on each dimer atom, and the second is amorphous SiO₂ with 4.1 OH per nm²"], "method": "Plane-wave PAW DFT, on periodic slabs. Learned potentials quenched any glass and proposed the poses and paths, and r²SCAN+rVV10 refined the lowest, so it gives the structures, bond lengths and charges. The other functionals' energies are single points on those structures, with hybrids only where the slab has a gap. A lower pose or path may exist, and only a few sorts of first reaction were searched.", "known_errors": "Such calculations failed our test of whether they predict a measured selectivity. A kinetic rule, which we fixed beforehand, turned their energies into a call of growth on one surface, on the other, or with no selectivity. It was right for 22 of 50 published cases (44%), where always saying “no selectivity” is right for 25. Of the 25 selective cases it got 6 and had 3 backwards, and it called 9 of the other 25 selective. Where all the functionals agreed it was right for 19 of 38. On 24 further cases it got 11, as does that same guess. This tests the slabs, the energies and that rule together, and says nothing of any one energy's accuracy. The simpler comparisons of rates that are given here weren't tested themselves, and neither they nor the methods' agreement should be read as a forecast of whether or where a film grows. Each surface is one small, ideal patch, which is taken to stay as it is. A rate is that of the most reactive site that was found, however scarce, so a face with few such sites can seem as reactive as one with many. Steps, grain boundaries, dirt, later reactions, the precursor's decomposition in the gas and the growth of nuclei are left out, so a ratio of first steps' rates isn't a film's selectivity. This method's transition states missed our check against measurements: r²SCAN+rVV10 put 18 of 19, mostly of small molecules on silicon and metals, lower against the gas than experiments do, and was off by 0.38 eV on average (76% of their mean size, or 3.7 decades in a rate at 250 °C), and rev-vdW-DF2 by 0.30 eV (59%). A second check judged r²SCAN+rVV10's mean errors by pass marks that we fixed beforehand. Its measurements are mostly of small molecules, and its desorptions mostly of weakly bound ones, near 200 K. The 55 free-energy barriers to desorption from metals were 22% off, mostly too high, which passes, but is no better than guessing one value for all (rev-vdW-DF2 was 30% off, mostly too low, and misses). Without Au and Ag r²SCAN+rVV10's error is 32%, which would miss. The 31 on bare oxides and graphite were 18% off, which passes (rev-vdW-DF2 was 29% off, and misses). The 20 prefactors of desorption were 1.5 decades off, mostly too high, which only just passes, but is no better than guessing one value for all. The 16 free-energy barriers to a first reaction on metals were 26% off, mostly too low, which misses (rev-vdW-DF2 was 26% off, mostly too low, and misses). The 14 free-energy barriers to a layer's decomposition on metals were 51% off, mostly too high, which misses, and is no better than guessing one value for all (rev-vdW-DF2 was 50% off, and misses). The worst was four times too high, in a perfect layer that left its fragments no free site, and 3 more layers gave no value. The 10 chances that a precursor reacts at a collision were 4.2 decades off, too high in 8, which misses, and is no better than guessing one value for all (rev-vdW-DF2 was 4.0 decades off, too high in 8, and misses). About half of those references are our estimates from the dose that saturates a face, whereas the calculation is for its best site. The 12 chances that H₂ or CH₄ reacts at a collision with a metal were 1.6 decades off, too high in 12, which passes (rev-vdW-DF2 was 1.0 decades off, too high in 10, and passes). The 43 full layers' densities were 27% off, which misses. On metals the outcome was right for 42 of 43 molecules that react on heating, and 18 of 27 that leave whole, which misses. Another 5 of its slowest cases hadn't ended. No rate was checked for a precursor of Mo, Ru or Hf, on a native oxide, or for any precursor on a layer. Our H-terminated Si(100) is taken to keep all its H, but a dimer's loss of H₂ costs only 2.2 eV on average in r²SCAN+rVV10. So a hot face has some bare dimers, whose reactions are left out, and can outweigh those that are given. The SiO₂ slab isn't in its lowest form. The values here count from the slab as it was prepared, unless they say otherwise.", "definitions": "Energies are electronic ones, in eV, with no zero-point term. A binding energy, a top and a reaction energy count from the surface and the molecule apart, and are negative where they lie lower. A reaction's top is its highest saddle, or what stands in for one, and its products may lie higher still. Its barrier is that top above the whole molecule's bound state, as it's given. No barrier was searched between that state and the gas or a path's start, so the desorption barrier is taken as the binding's size. A reaction's values are those of the site where its path was followed, and its product may lie lower at another. A table of the fastest reaction's rates takes each method's own fastest at each temperature. A star marks what is bound to the surface, and ·H a molecule or ligand that has taken up a hydrogen.", "rates": {"about": "Rates are by transition-state theory, from each named method's energies on r²SCAN+rVV10's structures, with a value for each temperature. The spread is the range of the methods' logarithms. rev-vdW-DF2 and optB88-vdW are close kin, so their agreement shows little. Gases are ideal, with their translation, rigid rotation, symmetry number and spin. Calculated vibrations are r²SCAN+rVV10's harmonic ones, of the whole molecule and of the surface's light atoms that it engages. A small imaginary one counts as real, and any under 50 cm⁻¹ is raised to that. Estimated vibrations come from a rule of ours, which turns a gas's rigid motions into soft vibrations and is fitted to calculated ones, so their prefactors are only typical ones. On 919 calculated states, most of them outside that fit, it misses the free energy's thermal part by 12% on average (about 13-fold in a rate at 280 °C), and by far more with bulky ligands, so it's shifted to match a like calculated state where there is one. Where H₂ meets a precursor's fragment, the estimate for a top or an added product is instead the median of the like calculated ones, which misses those by 7% on average. Every site is taken to cover 0.2 nm², to match the calculated one, to ignore its neighbours and to trap each molecule that strikes it while it's empty. Desorption follows from that by detailed balance. “At once” marks a constant over kT/h, about 10¹³ s⁻¹, where this theory fails and no spread is given. A reaction's rate is how fast an unreacted site is converted for good, if that were its only reaction. A product can fall back until its by-product leaves, or until a further step uses it up, which is assumed to take a second. Only the time that a site spends unreacted is counted, so a rate can exceed that step's. The rate includes the wait for a molecule, so it can't exceed the collisions, and methods that all reach that limit may still differ on the barrier. Tunnelling, other conformers and a weakly bound molecule's free gliding are left out, so the spread isn't the whole error. These are single steps on an ideal face, and not rates of growth.", "celsius": [150, 250, 350], "pressures_Pa": {"precursor": 10, "co-reactant": 100}}, "surfaces": {"H-terminated Si": {"is": "Si(100)-(2×1), with one H on each dimer atom", "note": "This is the flat monohydride, whereas a wafer that was last cleaned in HF is rougher and richer in H.", "slab's_band_edges_from_the_vacuum_eV": {"r²SCAN+rVV10": {"highest_filled": -5.24, "lowest_empty": -3.56}, "HSE06-D3(BJ)": {"highest_filled": -5.49, "lowest_empty": -3.37}}}, "SiO₂": {"is": "amorphous SiO₂ with 4.1 OH per nm²", "note": "This is one patch of 1.5 nm² of one glass, whose sites differ from each other and from other patches'. It has strained small rings, and hollows about 5 Å deep.", "slab's_band_edges_from_the_vacuum_eV": {"r²SCAN+rVV10": {"highest_filled": -8.15, "lowest_empty": -1.93}, "HSE06-D3(BJ)": {"highest_filled": -9.09, "lowest_empty": -1.75}}}}, "precursor_on_the_clean_surfaces": {"H-terminated Si": {"cell": "1.18 nm², 80 atoms before the gas, 2×2 k-points and 510 eV", "whole_molecule": {"held_by": "no bond or hydrogen bond, going by distances", "shortest_distances_Å": {"its H to the face's H": 2.21}, "binding_energy_eV": {"r²SCAN+rVV10": -0.57, "rev-vdW-DF2": -0.55, "optB88-vdW": -0.74, "HSE06-D3(BJ)": -0.71, "ωB97M-V": -0.71, "spread": "0.19 eV (33%)"}, "vibrations": "calculated", "desorption": {"log10_prefactor_per_second_at_250_C": 17.3, "log10_rate_constant_per_second": {"r²SCAN+rVV10": [11.7, 12.8, "at once"], "rev-vdW-DF2": [11.9, 13.0, "at once"], "optB88-vdW": [9.7, 11.2, 12.2], "HSE06-D3(BJ)": [10.1, 11.5, 12.4], "ωB97M-V": [10.1, 11.5, 12.4], "spread": [2.2, 1.8, null]}}}, "fastest_reaction_by_r²SCAN+rVV10_at_250_C": {"equation": "Si–H* + Ru(C₆H₆)(chd) → Si–Ru(C₆H₆)(chd·H)*", "doubts": ["Some of these results are doubtful; see the notes after them."], "sort": "addition of the face's Si–H to its chd ligand and its Ru", "lengths_at_its_top_Å": {"Si–H, parting": 2.19, "H–C, forming": 1.41, "Ru–Si, forming": 4.0}, "vibrations": "calculated", "log10_prefactor_per_second_at_250_C": 12.4, "notes_on_the_results": {"doubts": ["Its reaction energy is that of a lower form of the product, to which no way was calculated."]}}, "other_reactions": [{"equation": "Si–H* + Ru(C₆H₆)(chd) → Si–Ru(chd)(C₆H₆·H)*", "doubts": ["Some of these results are doubtful; see the notes after them."], "notes_on_the_results": {"doubts": ["At 250 °C its product mostly falls back.", "Its saddle is DFT's version of a proposed path's top, and wasn't joined to the reactants and the product, so a higher one may lie on the way."]}}, {"equation": "Ru(C₆H₆)(chd) → RuC₁₂H₁₄(H)*, with what it took from the face in brackets", "notes_on_the_results": {"doubts": ["At 250 °C its product mostly falls back."]}}, {"equation": "Ru(C₆H₆)(chd) → Ru(C₆H₆)* + chd", "doubts": ["Some of these results are doubtful; see the notes after them."], "r²SCAN+rVV10": {"reaction_energy_with_the_by_product_in_the_gas_eV": 0.23, "the_same_with_the_product_settled_to_a_lower_form_which_the_rates_do_not_use_eV": 0.01}, "notes_on_the_results": {"doubts": ["Its top is a constrained structure, and no saddle."]}}]}, "SiO₂": {"cell": "1.45 nm², 101 atoms before the gas, 1×1 k-points and 540 eV", "whole_molecule": {"held_by": "no bond or hydrogen bond, going by distances", "shortest_distances_Å": {"its C to the face's H": 2.11}, "bader_charge_of_the_bound_molecule_e": 0.08, "binding_energy_eV": {"r²SCAN+rVV10": -1.08, "rev-vdW-DF2": -0.96, "optB88-vdW": -1.28, "HSE06-D3(BJ)": -1.19, "ωB97M-V": -1.16, "spread": "0.32 eV (30%)"}, "vibrations": "calculated", "desorption": {"log10_prefactor_per_second_at_250_C": 17.9, "log10_rate_constant_per_second": {"r²SCAN+rVV10": [6.6, 8.8, 10.2], "rev-vdW-DF2": [8.0, 9.9, 11.2], "optB88-vdW": [4.2, 6.8, 8.6], "HSE06-D3(BJ)": [5.3, 7.7, 9.3], "ωB97M-V": [5.6, 8.0, 9.6], "spread": [3.8, 3.1, 2.6]}}}, "fastest_reaction_by_r²SCAN+rVV10_at_250_C": {"equation": "O–H* + Ru(C₆H₆)(chd) → O–Ru(C₆H₆)(chd·H)*", "doubts": ["Its top is the highest structure on the lowest way through all that DFT's search calculated, and may be no true saddle.", "Some of these results are doubtful; see the notes after them."], "sort": "addition of the face's O–H to its chd ligand and its Ru", "lengths_at_its_top_Å": {"O–H, parting": 1.34, "H–C, forming": 1.45, "Ru–O, forming": 3.23}, "bader_charge_of_the_gas's_atoms_at_its_end_e": 0.79, "vibrations": "calculated", "log10_prefactor_per_second_at_250_C": 12.4, "notes_on_the_results": {"doubts": ["An approximate top stands in for its transition state, so its rate is rough. By r²SCAN+rVV10 at 250 °C its product mostly falls back, so its rate rests on the assumed further step, and would be higher if that is quicker."]}}, "other_reactions": [{"equation": "O–H* + Ru(C₆H₆)(chd) → O–Ru(chd)(C₆H₆·H)*", "doubts": ["Some of these results are doubtful; see the notes after them."], "notes_on_the_results": {"doubts": ["At 250 °C its product mostly falls back.", "Another proposed path, which might be lower, came to nothing in DFT.", "A path with a saddle 0.33 eV lower was passed over, for its poorer product or its other stages.", "Its reaction energy is that of a lower form of the product, to which no way was calculated."]}}, {"equation": "Ru(C₆H₆)(chd) → Ru(C₆H₆)* + chd, with further changes of bonds", "doubts": ["Its rate, and any one energy for its whole equation, let the by-product leave as the product takes its settled form, which has more bonds to the face. No barrier to that was searched for, so the rate is an upper limit."], "r²SCAN+rVV10": {"reaction_energy_with_the_by_product_in_the_gas_eV": 1.05}, "notes_on_the_results": {"doubts": ["Bonds other than its own changed too, and the energies include that."]}}]}}, "co_reactant_on_the_clean_surface": {"H-terminated Si": {"cell": "1.18 nm², 80 atoms before the gas, 2×2 k-points and 510 eV", "whole_molecule": {"held_by": "no bond or hydrogen bond, going by distances", "shortest_distances_Å": {"its H to the face's H": 2.64}, "binding_energy_eV": {"r²SCAN+rVV10": -0.04, "rev-vdW-DF2": -0.05, "optB88-vdW": -0.07, "HSE06-D3(BJ)": -0.08, "ωB97M-V": -0.08, "spread": "0.04 eV"}, "vibrations": "calculated", "desorption": {"log10_prefactor_per_second_at_250_C": 12.4, "log10_rate_constant_per_second": {"r²SCAN+rVV10": ["at once", 12.9, 12.8], "rev-vdW-DF2": [12.8, 12.8, 12.7], "optB88-vdW": [12.6, 12.6, 12.6], "HSE06-D3(BJ)": [12.5, 12.5, 12.4], "ωB97M-V": [12.5, 12.5, 12.5], "spread": [null, 0.4, 0.4]}}}, "fastest_reaction_by_r²SCAN+rVV10_at_250_C": {"equation": "H₂ → H* + H*, opening one of the face's Si–Si bonds", "sort": "scission of its H–H bond", "lengths_at_its_top_Å": {"H–H, parting": 0.88, "Si–Si, parting": 3.15, "H–Si, forming": 1.79}, "barrier_eV": {"r²SCAN+rVV10": 2.54, "rev-vdW-DF2": 2.47, "optB88-vdW": 2.51, "HSE06-D3(BJ)": 2.5, "ωB97M-V": 2.72, "spread": "0.25 eV (10%)"}, "top_eV": {"r²SCAN+rVV10": 2.5, "rev-vdW-DF2": 2.42, "optB88-vdW": 2.44, "HSE06-D3(BJ)": 2.42, "ωB97M-V": 2.64, "spread": "0.22 eV (9%)"}, "reaction_energy_eV": {"r²SCAN+rVV10": -0.21, "rev-vdW-DF2": -0.17, "optB88-vdW": -0.25, "HSE06-D3(BJ)": -0.23}, "vibrations": "calculated", "log10_prefactor_per_second_at_250_C": 10.6}, "log10_rate_of_the_fastest_reaction_per_site_per_second": {"r²SCAN+rVV10": [-25.9, -20.1, -16.2], "rev-vdW-DF2": [-24.8, -19.3, -15.5], "optB88-vdW": [-25.2, -19.5, -15.7], "HSE06-D3(BJ)": [-24.8, -19.3, -15.5], "ωB97M-V": [-27.5, -21.5, -17.3], "spread": [2.2, 1.8]}}}, "comparison": {"about": "These are calculated steps on ideal slabs, and no forecast of whether or where a film grows, even where the methods agree. A rule that we built on such steps called 22 of 50 published cases of selective deposition rightly (44%), where always saying “no selectivity” gets 25. What follows comes from the same states as the rates above. The precursor's uptake is how often an empty site gains it for at least a second. Where the bound molecule stays that long, every collision is assumed to count, less any that a calculated saddle before that state turns back. Otherwise it's the collisions times the chance of its likeliest reaction that leaves its central atom there. It has a range where a product can fall back or carry that atom off, or where the whole molecule, if it ignored its neighbours, would fill most sites but leaves within a second, as the further step that uses that state up takes a second or no time. Where r²SCAN+rVV10 has a by-product leave within that second, its calculated exit is the further step, and gives no range.", "log10_of_the_precursor's_uptake_on_H-terminated Si_over_that_on_SiO₂": {"r²SCAN+rVV10": ["-14.2 to -5.0", "-13.6 to -1.3", "-12.1 to 1.3"], "rev-vdW-DF2": ["-14.4 to -3.3", "-13.6 to 0.1", "-12.0 to 2.4"], "optB88-vdW": ["-12.9 to -6.1", "-12.6 to -2.2", "-11.4 to 0.5"], "HSE06-D3(BJ)": ["-12.0 to -2.4", "-11.8 to 0.8", "-10.7 to 3.0"], "ωB97M-V": ["-12.9 to -7.3", null, null], "spread": [4.9, 3.0, 2.5]}, "at_250_C": "By r²SCAN+rVV10, on H-terminated Si the precursor is taken up by reacting (Si–H* + Ru(C₆H₆)(chd) → Si–Ru(C₆H₆)(chd·H)*), at about 10^-9 s⁻¹, or at about 10^-4 s⁻¹ if the product of another path (Si–H* + Ru(C₆H₆)(chd) → Si–Ru(chd)(C₆H₆·H)*), which can fall back, is used up at once. On H-terminated Si that reaction may have an easier way than the one that is given, so the rate may be too low. On SiO₂ the precursor is taken up by reacting (O–H* + Ru(C₆H₆)(chd) → O–Ru(C₆H₆)(chd·H)*), at very roughly 10^-3 s⁻¹, or at very roughly 10^4 s⁻¹ if that product, which can fall back, is used up at once. On SiO₂ the top is approximate, so the rate is rough. On SiO₂ that reaction may have an easier way than the one that is given, so the rate may be too low. Its calculated uptake is at least tenfold faster on SiO₂ by r²SCAN+rVV10 and optB88-vdW, but left undecided between the two by rev-vdW-DF2 and HSE06-D3(BJ)."}, "run_times": {"about": "Measured hours of all the calculations that this pair draws on, most of which other records share. A card is a GPU.", "programs": ["dft", "dft", "PET-MAD-S 1.6.0", "dft-python", "simple-dftd3 1.7"], "r²SCAN+rVV10": {"core_hours": 917.92, "card_hours": 0.43}, "rev-vdW-DF2": {"core_hours": 27.99}, "optB88-vdW": {"core_hours": 33.73}, "HSE06-D3(BJ)": {"core_hours": 107.28, "card_hours": 0.15}, "ωB97M-V": {"core_hours": 396.54, "card_hours": 0.29}, "searches, and other runs": {"core_hours": 487.72, "card_hours": 0.47}}}